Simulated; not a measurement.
{"formula": "Ba2SnBi3", "space_group": "Pnma", "property": "electric field gradients and quadrupole couplings", "method": {"name": "r²SCAN+rVV10", "program": "dft", "known_error": "In our tests on 74 crystals, 83 quadrupole couplings of various elements lay typically 10% from the measured ones, and within 25% four times in five, though small ones can be far off."}, "notes": ["The gradients are for atoms at rest. Vzz is the tensor's principal value of largest size. A coupling is the size of eQVzz/h, for the isotope's tabulated quadrupole moment Q (Stone, IAEA, INDC(NDS)-0833, 2021, and for Bi arXiv:2503.19488). A site's number counts its element's sites in the structure's order. The gradients are calculated with harder PAW data than usual, which can change the gradients at elements other than Bi by about a tenth.", "Spin–orbit coupling is left out, which can move the gradients at and beside Sn and Bi. In our tests it moved some heavy elements' by next to nothing, and Bi's in Bi₂Se₃ by over half."], "caution": "Some of these results are doubtful; see the notes after them.", "structure": {"cell": {"a": 7.761, "b": 5.216, "c": 21.917}, "sites": [["Ba", "4c", 0.1752, 0.25, 0.2134], ["Ba", "4c", 0.192, 0.25, 0.4249], ["Sn", "4c", 0.4658, 0.25, 0.5648], ["Bi", "4c", 0.0391, 0.25, 0.651], ["Bi", "4c", 0.1418, 0.25, 0.8131], ["Bi", "4c", 0.2241, 0.25, 0.0489]], "relaxed_in": "r²SCAN+rVV10", "starting_structure": "a calculated one from the Alexandria database"}, "values": {"sites": {"Ba1": {"Vzz_1e21_V_per_m2": -2.95, "asymmetry": 0.31, "isotope": "137Ba", "quadrupole_coupling_size_MHz": 16.8, "highest_NQR_line_MHz": 8.54}, "Ba2": {"Vzz_1e21_V_per_m2": 4.65, "asymmetry": 0.18, "isotope": "137Ba", "quadrupole_coupling_size_MHz": 26.5, "highest_NQR_line_MHz": 13.3}, "Sn": {"Vzz_1e21_V_per_m2": -12.0, "asymmetry": 0.24}, "Bi1": {"Vzz_1e21_V_per_m2": 98.3, "asymmetry": 0.33, "Vzz_axis": "at 17° to its shortest bond (to Bi)", "isotope": "209Bi", "quadrupole_coupling_size_MHz": 1003, "highest_NQR_line_MHz": 166}, "Bi2": {"Vzz_1e21_V_per_m2": -84.8, "asymmetry": 0.37, "Vzz_axis": "along b", "isotope": "209Bi", "quadrupole_coupling_size_MHz": 865, "highest_NQR_line_MHz": 143}, "Bi3": {"Vzz_1e21_V_per_m2": -61.1, "asymmetry": 0.52, "Vzz_axis": "at 67° to its shortest bond (to Sn)", "isotope": "209Bi", "quadrupole_coupling_size_MHz": 623, "highest_NQR_line_MHz": 102}}}, "ground_state": {"method": "r²SCAN+rVV10", "program": "dft", "energy_above_hull_meV_per_atom": 43, "magnetic_order": "none"}, "notes_on_the_results": {"notes": ["By Löwdin's projections, Bi1's p orbital along the axis of Vzz holds 0.89 electrons, and the two across it 1.31 each on average; Bi2's p orbital along the axis of Vzz holds 1.40 electrons, and the two across it 1.01 each on average; Bi3's p orbital along the axis of Vzz holds 1.31 electrons, and the two across it 1.02 each on average. These counts move charge from anions to cations, so they compare only between sites with like neighbours, and to about 0.03 electron. In our tests such counts followed large changes of a gradient, but not always those of about 10%.", "At Ba1, Ba2 and Sn, a coarser mesh of k-points may change the gradient by up to a quarter, or by 0.04 × 10²¹ V/m² where it is small.", "The remaining notes are on the crystal's structure and ground state.", "Spin–orbit coupling takes the ground state's density of states at the Fermi level from 0.32 to 0.40 per eV per atom."]}, "run_times": {"this_property": ["r²SCAN+rVV10 single point with electric field gradients, 2 runs (24 atoms, 800 eV cutoff): 2.8 min (120 k-points) and 6.5 min (192 k-points) on 16 vCPUs (Intel Xeon).", "r²SCAN+rVV10 single point (24 atoms, 112 k-points): 97 s on 16 vCPUs (Intel Xeon).", "Together these used 2.9 vCPU-hours."]}}